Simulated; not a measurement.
{"material": "amorphous SiO₂/largely crystalline HfO₂ with an oxide layer of 50% Ag and 50% Sn", "family": "dipole layers between amorphous silica and largely crystalline hafnia", "design": {"dopant": "Ag", "codopant": "Sn", "share": 50}, "added_cations_1e14_per_cm2": {"Ag": 3.63, "Sn": 3.63}, "method": "Learned potentials made this structure. NEP89 quenched the two films, and PET-MAD relaxed them, and then, with every mass set to 25 u, melted the middle of the stack at 5000 K, held it at 3200 K for 4.5 ps, cooled it to 1400 K in 9 ps and then to 100 K, and relaxed it. r²SCAN at 500 eV (PAW, Γ point, dipole correction) then relaxed it for up to 12 steps, towards 0.12 eV/Å. Atoms tagged 0 stayed where the potentials put them, and those tagged 2 moved as one body. The undoped stacks' and crystalline oxides' values were calculated beforehand in the DFT code, with the same PAW files. A threshold shift is the vacuum step of a blank, which is the same stack with a layer of HfO₂, less this stack's.", "check_against_measurements": "This method missed its check: for six elements, differences between mean shifts were 0.32 V off, where 0.25 was allowed and predicting no change gives 0.44. That supports a large change's direction, and not its size. The other quantities are unchecked. No measured shift was compared for Ag. No measured shift was compared for Sn.", "limits": "There is no silicon channel, gate metal or fixed charge, and the layer was put at the interface by hand. The potentials have no explicit long-range electrostatics. PET-MAD's energies favour large dipoles more than r²SCAN's do, so it probably exaggerates differences between layers. The slab's free faces can set its gap. The melt's height is fixed by an assumed volume for each oxide, which the added thickness mostly repeats.", "note": "This is one small glass. Its step scatters from glass to glass by 0.6 to 1.2 V, depending on the layer, so only the mean of many is a prediction. A state's shares are as the DFT code divides it among the atoms, and another division would give other shares.", "zero_of_the_shifts": "The blank only adds HfO₂ to HfO₂, which should shift nothing, yet its vacuum step lies 0.26 ± 0.05 V from that of the stack with no layer, for an unknown cause. So the zero of these shifts is unsure by about that much, and those from the blank were mostly more negative than the measured ones.", "threshold_shift_of_all_cells_V": {"mean": -0.548, "standard_error": 0.089, "cells": 108, "mean_from_the_stack_with_no_layer": -0.274}, "r2SCAN": {"vacuum_step_hafnia_less_silica_eV": -0.182, "slab_gap_eV": 0.305, "highest_filled_state_shares": {"O": 0.54, "Si": 0.0, "Hf": 0.03, "Sn": 0.0, "Ag": 0.43}, "lowest_empty_state_shares": {"O": 0.56, "Si": 0.01, "Hf": 0.03, "Sn": 0.0, "Ag": 0.4}, "threshold_shift_V": -0.834, "largest_force_left_eV_per_angstrom": 0.106, "dopants": {"Ag": {"effective_coordination_number": 3.55, "oxygen_bond_angstrom": 2.21, "share_of_its_oxygens_on_Si": 0.5, "share_of_its_oxygens_on_Hf": 0.56}, "Sn": {"effective_coordination_number": 4.16, "oxygen_bond_angstrom": 2.029, "share_of_its_oxygens_on_Si": 0.69, "share_of_its_oxygens_on_Hf": 0.08}}, "Si_O_Si_bridges": 39, "oxygens_on_one_Si": 18, "O_O_bonds": 0}, "structure_from_the_learned_potentials": {"cell_angstrom": [10.5, 10.5, 29.0], "elements": "O Si O O O Si Si Si Si O O Si O O O O Si O O O O O O Si O Si O O O O O Si O O O O Si O O Si O O Si O Si Si O O O Si Si Si Si O Si Si O Si O O O Si Si O O O O O O O O O O Hf O O O Hf Hf Hf O O O Hf O O O O Hf Hf Hf Hf O Hf Hf O O O O O Hf Hf O O O Hf Hf Hf O O O O O O O Hf O O O O O O O Hf O O Hf Hf Hf O O Hf O O O O Hf O O O O O O Hf O O O Sn Ag O Sn Ag O Ag O O O Ag Sn O Sn O", "tags": "100111011111110000011000110101110111101010111000010100011101000001110001222211122121211111112122112221212221222211121112211212122111221122112212111111111111111111", "positions_angstrom": [[5.051, 0.958, 11.259], [4.524, 10.298, 5.881], [1.972, 4.996, 6.427], [3.098, 10.392, 9.703], [2.064, 1.079, 14.339], [7.269, 6.101, 12.529], [3.104, 3.962, 6.998], [0.418, 4.338, 16.436], [5.679, 9.972, 11.269], [1.166, 8.057, 10.417], [4.926, 6.551, 16.285], [10.338, 9.18, 16.13], [4.237, 2.777, 13.03], [9.095, 3.821, 11.184], [4.598, 0.019, 7.519], [3.506, 0.895, 5.218], [0.924, 6.164, 6.893], [7.426, 4.479, 6.274], [9.435, 8.549, 8.591], [3.401, 4.78, 14.704], [7.252, 10.102, 11.69], [1.912, 10.171, 6.823], [0.801, 6.593, 8.462], [9.848, 1.529, 6.226], [10.221, 9.498, 17.793], [7.815, 7.578, 14.8], [3.828, 8.836, 5.657], [7.661, 4.699, 13.217], [4.62, 3.964, 6.33], [7.326, 5.724, 10.889], [4.361, 6.158, 9.934], [10.098, 7.814, 9.966], [3.237, 8.404, 8.176], [6.799, 2.646, 11.969], [6.432, 8.466, 14.605], [5.748, 6.614, 12.837], [5.186, 2.468, 11.781], [7.57, 10.186, 7.475], [8.242, 7.214, 13.239], [2.565, 8.672, 6.701], [9.941, 0.358, 12.172], [9.697, 3.078, 6.632], [8.141, 3.316, 12.568], [4.985, 9.082, 12.42], [5.186, 8.005, 13.622], [2.15, 1.126, 6.101], [9.974, 0.565, 7.539], [9.91, 5.659, 6.509], [6.497, 2.114, 6.862], [4.726, 4.629, 9.405], [7.138, 0.727, 6.291], [8.822, 10.118, 11.29], [8.919, 4.444, 6.98], [8.658, 4.427, 8.599], [4.135, 9.626, 8.804], [8.632, 5.057, 10.131], [5.428, 9.286, 9.777], [6.301, 5.739, 16.545], [6.092, 4.233, 8.477], [7.392, 6.149, 15.4], [2.488, 2.455, 6.997], [8.942, 10.105, 8.357], [6.124, 3.7, 6.933], [1.508, 7.546, 6.219], [8.492, 1.073, 5.446], [9.688, 6.249, 10.209], [8.85, 0.324, 9.798], [9.261, 8.582, 11.113], [3.309, 4.565, 8.463], [6.03, 0.002, 5.345], [0.724, 1.404, 5.368], [4.718, 3.54, 10.589], [3.546, 2.711, 21.964], [5.296, 3.828, 22.245], [0.049, 5.238, 21.763], [5.289, 5.199, 23.714], [2.836, 6.653, 17.707], [6.968, 0.222, 19.541], [6.742, 5.648, 19.75], [7.049, 1.245, 23.355], [7.047, 10.488, 21.773], [8.742, 1.263, 19.828], [1.795, 10.449, 23.727], [5.38, 2.984, 18.335], [7.043, 7.962, 21.956], [3.178, 9.452, 18.007], [1.597, 9.308, 20.052], [10.354, 6.985, 18.204], [1.601, 8.066, 18.393], [3.639, 0.197, 19.585], [0.02, 5.509, 19.682], [1.963, 2.775, 18.458], [3.534, 5.239, 21.763], [8.735, 2.782, 18.317], [8.8, 3.827, 22.248], [8.793, 5.202, 23.715], [1.491, 3.075, 16.094], [5.137, 4.14, 20.142], [8.801, 10.449, 23.725], [5.296, 10.45, 23.728], [5.294, 9.08, 22.255], [3.422, 5.506, 19.573], [3.543, 10.487, 21.771], [5.258, 9.449, 20.158], [0.048, 2.712, 21.966], [3.54, 6.49, 23.349], [1.797, 3.829, 22.252], [0.027, 0.3, 19.623], [0.048, 10.489, 21.767], [0.042, 7.963, 21.959], [5.3, 2.392, 23.774], [1.789, 7.642, 23.778], [1.836, 4.028, 20.162], [5.046, 6.664, 19.622], [5.305, 1.425, 19.776], [3.548, 1.242, 23.355], [9.299, 3.908, 20.004], [8.902, 9.247, 20.093], [8.593, 6.56, 19.953], [1.799, 2.392, 23.782], [5.294, 7.639, 23.777], [9.404, 3.774, 16.579], [3.618, 1.602, 17.922], [7.041, 6.492, 23.344], [3.578, 4.092, 18.145], [7.039, 5.238, 21.759], [2.905, 6.472, 15.693], [8.794, 9.08, 22.251], [0.048, 1.241, 23.355], [1.266, 8.389, 16.126], [1.896, 1.303, 19.897], [8.598, 7.99, 18.497], [7.05, 2.713, 21.961], [8.79, 7.642, 23.776], [8.968, 8.244, 15.782], [1.749, 6.665, 19.958], [1.792, 9.08, 22.252], [3.542, 7.963, 21.965], [1.074, 3.033, 12.999], [0.119, 1.796, 18.202], [1.793, 5.2, 23.725], [8.798, 2.392, 23.782], [7.106, 6.487, 17.839], [0.042, 6.494, 23.348], [10.14, 10.494, 15.234], [7.052, 1.65, 17.93], [5.944, 4.188, 16.693], [0.082, 1.282, 13.812], [2.703, 0.073, 16.181], [7.135, 9.321, 18.124], [0.973, 3.373, 11.008], [1.432, 1.086, 9.814], [0.979, 5.595, 15.609], [3.748, 5.392, 12.52], [1.908, 5.152, 11.083], [7.159, 3.977, 18.834], [0.784, 4.517, 18.037], [5.127, 8.3, 17.85], [2.358, 6.608, 9.796], [8.956, 2.427, 13.589], [2.667, 3.006, 14.357], [3.741, 7.714, 14.259]]}, "structure_after_r2SCAN": {"cell_angstrom": [10.5, 10.5, 29.0], "elements": "O Si O O O Si Si Si Si O O Si O O O O Si O O O O O O Si O Si O O O O O Si O O O O Si O O Si O O Si O Si Si O O O Si Si Si Si O Si Si O Si O O O Si Si O O O O O O O O O O Hf O O O Hf Hf Hf O O O Hf O O O O Hf Hf Hf Hf O Hf Hf O O O O O Hf Hf O O O Hf Hf Hf O O O O O O O Hf O O O O O O O Hf O O Hf Hf Hf O O Hf O O O O Hf O O O O O O Hf O O O Sn Ag O Sn Ag O Ag O O O Ag Sn O Sn O", "tags": "100111011111110000011000110101110111101010111000010100011101000001110001222211122121211111112122112221212221222211121112211212122111221122112212111111111111111111", "positions_angstrom": [[5.026, 1.064, 11.053], [4.524, 10.298, 5.881], [1.972, 4.996, 6.427], [3.082, 10.362, 9.706], [1.964, 1.06, 14.05], [6.967, 6.198, 12.269], [3.104, 3.962, 6.998], [-0.146, 4.278, 15.96], [5.583, 10.054, 11.181], [1.15, 8.094, 10.422], [4.52, 6.853, 16.17], [9.992, 9.122, 15.796], [4.248, 2.762, 12.99], [8.984, 3.97, 11.158], [4.598, 0.019, 7.519], [3.506, 0.895, 5.218], [0.924, 6.164, 6.893], [7.426, 4.479, 6.274], [9.435, 8.549, 8.591], [3.043, 4.775, 14.593], [7.132, 10.086, 11.678], [1.912, 10.171, 6.823], [0.801, 6.593, 8.462], [9.848, 1.529, 6.226], [9.887, 9.357, 17.459], [7.411, 7.645, 14.52], [3.828, 8.836, 5.657], [7.288, 4.802, 12.989], [4.62, 3.964, 6.33], [7.162, 5.826, 10.657], [4.348, 6.244, 9.83], [10.068, 7.91, 10.02], [3.237, 8.404, 8.176], [6.796, 2.586, 11.926], [6.063, 8.56, 14.36], [5.45, 6.744, 12.531], [5.186, 2.516, 11.709], [7.57, 10.186, 7.475], [7.925, 7.303, 12.998], [2.565, 8.672, 6.701], [9.67, 0.645, 12.183], [9.697, 3.078, 6.632], [8.02, 3.459, 12.502], [4.686, 9.258, 12.265], [4.838, 8.086, 13.362], [2.15, 1.126, 6.101], [9.974, 0.565, 7.539], [9.91, 5.659, 6.509], [6.497, 2.114, 6.862], [4.73, 4.703, 9.374], [7.138, 0.727, 6.291], [8.707, 10.236, 11.292], [8.919, 4.444, 6.98], [8.658, 4.427, 8.599], [4.135, 9.626, 8.804], [8.548, 5.163, 10.064], [5.44, 9.284, 9.725], [5.808, 5.824, 16.228], [6.092, 4.233, 8.477], [6.888, 6.228, 15.078], [2.488, 2.455, 6.997], [8.942, 10.105, 8.357], [6.124, 3.7, 6.933], [1.508, 7.546, 6.219], [8.492, 1.073, 5.446], [9.59, 6.36, 10.208], [8.747, 0.349, 9.769], [9.31, 8.743, 11.174], [3.309, 4.565, 8.463], [6.03, 0.002, 5.345], [0.724, 1.404, 5.368], [4.733, 3.684, 10.62], [3.05, 2.525, 21.523], [4.8, 3.642, 21.804], [-0.447, 5.052, 21.322], [4.793, 5.013, 23.273], [2.339, 6.447, 17.328], [6.494, 0.124, 19.065], [6.336, 5.451, 19.346], [6.553, 1.059, 22.914], [6.551, 10.302, 21.332], [8.231, 1.143, 19.375], [1.299, 10.262, 23.286], [4.892, 2.882, 17.882], [6.548, 7.776, 21.514], [2.81, 9.225, 17.558], [1.179, 9.202, 19.613], [9.908, 6.832, 17.784], [1.135, 7.889, 18.055], [3.069, 0.088, 19.155], [-0.455, 5.334, 19.252], [1.408, 2.621, 18.035], [3.038, 5.053, 21.322], [8.234, 2.654, 17.852], [8.304, 3.64, 21.807], [8.297, 5.015, 23.274], [0.745, 2.928, 15.411], [4.646, 3.955, 19.682], [8.306, 10.263, 23.284], [4.801, 10.263, 23.287], [4.798, 8.893, 21.814], [2.92, 5.287, 19.167], [3.047, 10.301, 21.33], [4.735, 9.24, 19.57], [-0.447, 2.526, 21.525], [3.044, 6.304, 22.908], [1.301, 3.643, 21.81], [-0.482, 0.177, 19.226], [-0.448, 10.303, 21.326], [-0.454, 7.777, 21.518], [4.804, 2.206, 23.333], [1.293, 7.456, 23.337], [1.317, 3.882, 19.706], [4.593, 6.426, 19.272], [4.761, 1.249, 19.297], [3.052, 1.056, 22.914], [8.795, 3.763, 19.525], [8.437, 9.127, 19.66], [8.163, 6.416, 19.563], [1.303, 2.205, 23.341], [4.798, 7.453, 23.336], [8.824, 3.812, 16.226], [3.004, 1.393, 17.447], [6.545, 6.306, 22.903], [3.055, 3.871, 17.716], [6.543, 5.052, 21.318], [2.341, 6.497, 15.349], [8.298, 8.894, 21.81], [-0.448, 1.054, 22.914], [0.888, 8.255, 15.741], [1.366, 1.196, 19.498], [8.178, 7.855, 18.112], [6.554, 2.526, 21.52], [8.294, 7.455, 23.334], [8.591, 8.25, 15.494], [1.276, 6.509, 19.57], [1.296, 8.894, 21.811], [3.046, 7.776, 21.523], [1.008, 3.054, 12.699], [-0.399, 1.645, 17.74], [1.297, 5.014, 23.284], [8.302, 2.206, 23.34], [6.687, 6.419, 17.52], [-0.454, 6.307, 22.907], [9.939, 10.49, 14.994], [6.537, 1.516, 17.456], [5.352, 4.301, 16.326], [-0.072, 1.522, 13.821], [2.352, -0.112, 15.802], [6.701, 9.191, 17.69], [0.81, 3.445, 10.754], [1.523, 1.18, 9.718], [0.48, 5.55, 15.19], [3.548, 5.386, 12.404], [1.817, 5.172, 10.924], [6.653, 3.808, 18.367], [0.335, 4.363, 17.542], [4.656, 8.117, 17.866], [2.349, 6.682, 9.75], [8.896, 2.783, 13.624], [2.531, 2.982, 14.039], [3.398, 7.664, 13.943]]}, "run_times": ["melt and quench of 2 cells with the learned potential PET-MAD, 64 runs (162 atoms): 2,588 to 4,811 s each on 4 vCPUs (AMD EPYC, Intel Xeon).", "r²SCAN relaxation, 127 runs (162 atoms): 123 to 1,212 s each on 16 vCPUs (AMD EPYC, Intel Xeon).", "HSE06 single point, 3 runs (162 atoms): 427 to 565 s each on 16 vCPUs (AMD EPYC)."]}